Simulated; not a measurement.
{"formula": "Sr5Ca", "space_group": "Pmmn", "property": "magnetic moments under pressure", "method": {"name": "r²SCAN, from cells of slightly less and more volume with the shape and atoms relaxed, at 0 K", "program": "dft", "known_error": "In our tests of r²SCAN on three strongly magnetic metals, the net moment's fall with pressure was within 12% of the measured one in two of them, but three times too small in YFe₂, and in 29 crystals whose d ln m/d ln V was 1 or more, another meta-GGA found no magnetic order in half, and typically differed by a factor of two in the rest."}, "caution": "Some of these results are doubtful; see the notes after them.", "values": {"log_moment_slope_with_log_volume": 3.3, "hydrostatic_bulk_modulus_GPa": 12.1}, "structure": {"origin_choice": 2, "cell": {"a": 5.962, "b": 12.838, "c": 8.532}, "sites": [["Sr", "2a", 0.25, 0.25, 0.1263], ["Sr", "4e", 0.25, 0.5835, 0.6215], ["Sr", "4e", 0.25, 0.5862, 0.1285], ["Ca", "2a", 0.25, 0.25, 0.6242]], "relaxed_in": "r²SCAN", "starting_structure": "a calculated one from the Alexandria database"}, "ground_state": {"method": "r²SCAN", "program": "dft", "energy_above_hull_meV_per_atom": 16, "magnetic_order": "ferromagnetic", "kind_of_order_is_decided_in_this_method": false}, "notes_on_the_results": {"notes": ["With 2% less and more volume (steps of 0.02 in ln V), and the shape and atoms relaxed, in the same magnetic order, the pressure changes by +0.25 and −0.23 GPa, which is a bulk modulus of 12.1 GPa. Each 1% of volume changes a by 0.46%, b by 0.27% and c by 0.27%.", "The integral of the spin density's size, which is 0.23 μB per atom, changes by −5.21% when squeezed and by +8.00% when stretched, so d ln m/d ln V is 3.30. The net moment changes by −0.078 and +0.089 μB per formula unit.", "Its elastic constants didn't settle whether the structure is mechanically stable, and these results are for it with its symmetry kept.", "The remaining notes are on the crystal's structure and ground state.", "The magnetic order is undecided, since the lowest states are too close to rank with confidence. DFT often gives a metal weak moments that the real one lacks, so this one's may not be real."]}, "run_times": {"this_property": ["r²SCAN relaxation in a fixed cell, 8 runs (12 atoms, 140 k-points, spin-polarised): from 76 s (3 steps) to 3.3 min (2 steps) on 16 vCPUs, summing to 18 min."]}}